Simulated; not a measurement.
{"series": "Ca on Sn's site in different crystals", "what_changes": "the host, in order of its band gap", "about": "These values are gathered from the members' own records, and the series may have further members that aren't given here. A pair of members is compared in the methods that have both. The methods disagree on it if two put it in opposite orders, each by more than any stated margin, and it's otherwise too close to tell if one is within that margin. Signs are counted likewise. A percentage is null where the mean size is within the margin. Agreement between methods doesn't show that they're right.", "quantities": [{"quantity": "the donor level, at which it stops being positive, in eV below the conduction-band bottom", "methods_and_checks": ["Each member is one guest atom in a supercell at one k-point, corrected for the cell's size, and usually by a larger cell in r²SCAN, which in narrow gaps has four. With VASP its structures were searched for in PBEsol and relaxed in r²SCAN, with rVV10 where that is named. The hybrids HSE06 and DD-RSH-CAM, in our DFT code, start mainly from those and from each other's, and r²SCAN's levels are set against HSE06's band edges, so the three aren't independent. Spin–orbit coupling is left out. Where an element has several sites, members may be on different ones. A value that isn't settled is left out, and the members' own records have further doubts. On 104 measured levels r²SCAN was 14% of the gap off on average, which passed our mark. It missed on 3d metals on a site and in Ge. On 105 measured levels HSE06 was 13% of the gap off on average, which passed our mark. It missed on 3d metals on a site, on interstitials and in Ge. On 98 measured levels DD-RSH-CAM was 16% of the gap off on average, which passed our mark. It missed on 3d metals on a site, on interstitials, in Ge, on single acceptors, on interstitial hydrogen and on 3d metals. The tests of the method as it's run here weren't blind: the calculation, and our rules for which values count, were refined after results on those cases had been seen, though nothing was fitted to them. In earlier blind tests against measurement, all three passed our mark on hydrogen and missed it on single donors, and r²SCAN passed it on 3d metals and missed it on single acceptors. A level in the gap is never negative, so the tally of signs says nothing here."], "members": [{"member": "SnO2 (P4_2/mnm)", "note": "It isn't settled in r²SCAN. In DD-RSH-CAM a state came from a start with a further trapped hole, which r²SCAN wasn't given. It was also given starting structures that our other runs suggested, which other members may have lacked.", "HSE06": 2.25, "DD-RSH-CAM": 2.6}, {"member": "Zn2SnO4 (P4_122)", "note": "None is counted, though there may be one, in r²SCAN.", "HSE06": 2.08, "DD-RSH-CAM": 2.37}], "agreement": {"margin": 0.05, "DD-RSH-CAM against HSE06": {"on_each_member's_sign": {"agree": 2, "disagree": 0}, "on_each_pair's_order": {"agree": 1, "disagree": 0}, "mean_difference": 0.32, "mean_absolute_difference_as_percent_of_the_mean_size": 14.8, "mean_absolute_difference_in_changes_between_members_as_percent_of_their_mean_size": 35.3}}}, {"quantity": "the acceptor level, at which it turns negative, in eV above the valence-band top", "methods_and_checks": ["Each member is one guest atom in a supercell at one k-point, corrected for the cell's size, and usually by a larger cell in r²SCAN, which in narrow gaps has four. With VASP its structures were searched for in PBEsol and relaxed in r²SCAN, with rVV10 where that is named. The hybrids HSE06 and DD-RSH-CAM, in our DFT code, start mainly from those and from each other's, and r²SCAN's levels are set against HSE06's band edges, so the three aren't independent. Spin–orbit coupling is left out. Where an element has several sites, members may be on different ones. A value that isn't settled is left out, and the members' own records have further doubts. On 104 measured levels r²SCAN was 14% of the gap off on average, which passed our mark. It missed on 3d metals on a site and in Ge. On 105 measured levels HSE06 was 13% of the gap off on average, which passed our mark. It missed on 3d metals on a site, on interstitials and in Ge. On 98 measured levels DD-RSH-CAM was 16% of the gap off on average, which passed our mark. It missed on 3d metals on a site, on interstitials, in Ge, on single acceptors, on interstitial hydrogen and on 3d metals. The tests of the method as it's run here weren't blind: the calculation, and our rules for which values count, were refined after results on those cases had been seen, though nothing was fitted to them. In earlier blind tests against measurement, all three passed our mark on hydrogen and missed it on single donors, and r²SCAN passed it on 3d metals and missed it on single acceptors. A level in the gap is never negative, so the tally of signs says nothing here."], "members": [{"member": "SnO2 (P4_2/mnm)", "note": "It isn't settled in r²SCAN. In DD-RSH-CAM a state came from a start with a further trapped hole, which r²SCAN wasn't given. It was also given starting structures that our other runs suggested, which other members may have lacked.", "HSE06": 0.86, "DD-RSH-CAM": 2.11}, {"member": "Zn2SnO4 (P4_122)", "note": "It is (0/−2) in HSE06. None is counted, though there may be one, in r²SCAN.", "HSE06": 1.44, "DD-RSH-CAM": 2.53}], "agreement": {"margin": 0.05, "DD-RSH-CAM against HSE06": {"on_each_member's_sign": {"agree": 2, "disagree": 0}, "on_each_pair's_order": {"agree": 1, "disagree": 0}, "mean_difference": 1.17, "mean_absolute_difference_as_percent_of_the_mean_size": 101.7, "mean_absolute_difference_in_changes_between_members_as_percent_of_their_mean_size": 27.6}}}, {"quantity": "formation energy from the elements at 0 K, with the Fermi level in mid-gap, in eV", "methods_and_checks": ["The guest comes from its element at 0 K, and any atom that it replaces returns to its own, so no compound limits their chemical potentials. The Fermi level is in the middle of HSE06's gap, and each method has its own lowest charge there. The elements have r²SCAN's structures and magnetic orders in each method, but for weak moments and moves worth under 0.05 eV, and any change that r²SCAN found in a larger supercell is added in each. Unless it's noted otherwise, the r²SCAN and rev-vdW-DF2 values are VASP's, shifted by our DFT code's difference from it on single points in r²SCAN. The HSE06 value comes from the same code and supercells as its levels, with no dispersion forces. The rev-vdW-DF2 value comes from single points in VASP on r²SCAN's structures and spins, at each charge within 0.5 eV of the lowest in r²SCAN. HSE06's and rev-vdW-DF2's formation energies haven't been checked against measurements."], "members": [{"member": "SnO2 (P4_2/mnm)", "note": "The charge in mid-gap is −1 in r²SCAN, −2 in HSE06. In DD-RSH-CAM a state came from a start with a further trapped hole, which r²SCAN wasn't given. It was also given starting structures that our other runs suggested, which other members may have lacked.", "r²SCAN": 1.92, "HSE06": 1.78}, {"member": "Zn2SnO4 (P4_122)", "note": "The charge in mid-gap is −1 in r²SCAN, −2 in HSE06, −1 in rev-vdW-DF2.", "r²SCAN": 1.2, "HSE06": 1.33, "rev-vdW-DF2": 0.88}], "agreement": {"margin": 0.1, "all methods": {"on_each_member's_sign": {"agree": 2, "disagree": 0}, "on_each_pair's_order": {"agree": 1, "disagree": 0}}, "HSE06 against r²SCAN": {"on_each_member's_sign": {"agree": 2, "disagree": 0}, "on_each_pair's_order": {"agree": 1, "disagree": 0}, "mean_difference": -0.005, "mean_absolute_difference_as_percent_of_the_mean_size": 8.7, "mean_absolute_difference_in_changes_between_members_as_percent_of_their_mean_size": 37.5}}}]}